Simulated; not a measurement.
{"formula": "Bi2S3", "space_group": "Pnma", "property": "relaxed structure and ground state", "method": {"name": "LAK", "program": "VASP 6.6.1", "in_general": "The crystal is relaxed with density functional theory in VASP, a plane-wave PAW code, using LAK, a meta-GGA functional, with spin. DFT starts from a learned potential's guess (PET-MAD or PET-OMat) where that lies near the starting structure, and from the starting structure too where the guess goes far. A few collinear magnetic orders are tried wherever a moment survives, and the relaxation keeps the starting symmetry unless such an order lowers it. All this is at 0 K, for perfectly ordered crystals, without zero-point energy, spin–orbit coupling, a Hubbard U or long-range dispersion forces. VASP gives the energies, forces and stresses, and our own optimiser moves the atoms and the cell, with the stress corrected for the finite cutoff.", "caveats": ["Spin–orbit coupling, which is left out, may narrow this gap. In our tests on 266 insulators with bismuth, pooled over methods from PBE and r²SCAN to hybrids and G₀W₀, it took 0.45 eV off the gap in the median, and up to 1.7."]}, "values": {"volume_Å3_per_atom": 28.05, "density_g_per_cm3": 6.09, "formation_energy_eV_per_atom": -0.397, "band_gap_eV": 1.97, "least_direct_gap_eV": 1.98, "magnetic_order": "none"}, "structure": {"cell": {"a": 11.947, "b": 4.075, "c": 11.522}, "sites": [["Bi", "4c", 0.0259, 0.25, 0.1735], ["Bi", "4c", 0.3488, 0.25, 0.9655], ["S", "4c", 0.0475, 0.25, 0.6259], ["S", "4c", 0.2071, 0.25, 0.3119], ["S", "4c", 0.3796, 0.25, 0.5588]], "relaxed_in": "LAK", "starting_structure": "a measured one from the Crystallography Open Database", "before_relaxation": {"space_group": "Pnma", "cell": {"a": 11.354, "b": 3.991, "c": 11.188}, "sites": [["Bi", "4c", 0.0167, 0.25, 0.1744], ["Bi", "4c", 0.3408, 0.25, 0.9659], ["S", "4c", 0.0492, 0.25, 0.6287], ["S", "4c", 0.2171, 0.25, 0.308], ["S", "4c", 0.3752, 0.25, 0.5575]]}}, "measured": ["Measured at an unlisted temperature: a = 11.354 Å, b = 3.991 Å and c = 11.188 Å (Kyono and Kimata, American Mineralogist 89, 932, 2004; COD 9003474). The relaxed volume is 10.6% larger. In the measured cell, the relaxed fractional coordinates put every atom within 0.13 Å of its measured place."], "notes_on_the_results": {"notes": ["Relaxed Bi₂S₃: space group Pnma, 20 atoms in the primitive cell, 28.05 Å³ per atom, 6.09 g/cm³", "Neighbours: Bi1 has 6 S (2 at 2.68, 1 at 2.69 and 3 at 3.20 Å) [1 more S at 3.81 Å]. Bi2 has 5 S (1 at 2.60, 2 at 2.78 and 2 at 3.02 Å) [2 more S at 3.57 Å]. S1 has 5 Bi (1 at 2.60, 2 at 3.02 and 2 at 3.20 Å). S2 has 3 Bi (1 at 2.69 and 2 at 2.78 Å). S3 has 3 Bi (2 at 2.68 and 1 at 3.20 Å, the nearest two 99° apart).", "The strongest bonds, judged by their lengths, form chains, and the shortest contact between those is Bi–S at 3.20 Å.", "Formation energy: −0.397 eV per atom, from rhombohedral Bi (space group R-3m) and orthorhombic S₈ (space group Fddd).", "Magnetism: no moments survive from a start with parallel spins.", "Band gap (LAK): 1.97 eV, indirect, from a point near k = (0.39, 0, 0.11) to a point near k = (0, 0, 0.3). At their nearest, the two edges' k-points lie 0.23 Å⁻¹ apart. The least direct gap is 1.98 eV, at a point near k = (0, 0, 0.29). Spin–orbit coupling, which is left out, may narrow this gap. In our tests on 266 insulators with bismuth, pooled over methods from PBE and r²SCAN to hybrids and G₀W₀, it took 0.45 eV off the gap in the median, and up to 1.7. Here k is in the reciprocal axes of the conventional cell."]}, "run_times": {"this_calculation": ["VASP, LAK single point (20 atoms, 12 k-points, spin-polarised, light settings): 11 min on 4 vCPUs (AMD EPYC).", "The learned potential PET-OMat, finite-difference Hessian to precondition DFT's relaxation, 2 runs (20 atoms): 11 s each on 4 vCPUs (AMD EPYC).", "VASP, LAK relaxation, 2 runs (20 atoms): 11 min (40 k-points, 3 steps) and 13 min (12 k-points, 6 steps) on 16 vCPUs (AMD EPYC).", "VASP, LAK single point with band energies (20 atoms, 20 k-points, bands at 108 k-points): 21 min on 16 vCPUs (AMD EPYC).", "Together these used 13 vCPU-hours."]}}